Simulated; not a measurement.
{"title": "Hydrogen abstraction by a radical, on α-cristobalite SiO₂(101) with 4.9 single silanols per nm²: first SiH₂(NEt₂)₂ binds at O–H and loses NEt₂ as HNEt₂; and in this step the radical OH takes a hydrogen from the grafted group's NEt₂", "sort": "hydrogen abstraction by a radical", "process": "Steps of this sort occur in a plasma's half-cycle of atomic layer deposition. These molecules and this surface are one of many combinations that were calculated for comparison, and need not be a working process.", "equation": "O–SiH₂(NEt₂)* + OH → O–SiH₂(NEtCHMe)* + H₂O", "notation": "A star marks what is bound to the surface. The atoms before a grafted atom count the surface's hydrogens that its ligands have taken, and it may be bonded to more. NEt₂ is diethylamido.", "surface": "α-cristobalite SiO₂(101) with 4.9 single silanols per nm², carrying the product of O–H* + SiH₂(NEt₂)₂ → O–SiH₂(NEt₂)* + HNEt₂. Its Si atom is bonded to one O of the face's own", "molecules": ["SiH₂(NEt₂)₂, bis(diethylamino)silane (BDEAS)", "OH, hydroxyl radical"], "series": [{"series": "on α-cristobalite SiO₂(101) with 4.9 single silanols per nm²: first SiH₂(NEt₂)₂ binds at O–H and loses NEt₂ as HNEt₂; and in this step the radical R takes a hydrogen from the grafted group's NEt₂", "what_changes": "the radical R", "here": "OH"}], "method": {"slab": "The slab was cut from the bulk crystal, with two sheets of tetrahedra. Its lowest layers are held at the bulk's places, and their cut bonds are capped with H. Its top was annealed with the learned potential PET-MAD-S 1.6, and r²SCAN+rVV10 then chose among several forms. The cell has r²SCAN+rVV10's own lattice constants. For this record DFT relaxed all but the 40 held atoms of the slab's 129 (Si₃₃C₄H₂₇NO₆₄), in a periodic cell of 12.86 by 12.86 Å at 99° (1.63 nm²) that is 27.5 Å high. Any DFT that went into making the slab beforehand, as for its lattice constants, was done in our DFT code, another plane-wave PAW code.", "dft": "Plane-wave PAW DFT in VASP 6.6.1, with a cutoff of 500 eV, the Γ point alone, Gaussian smearing of 0.01 eV and a dipole correction. Each gas is one molecule in a box, at the same cutoff. The PAW datasets are VASP's C_GW_new, H_GW, N_GW_new, O_GW_new and Si, whose projectors are applied in real space on slabs. Structures were converged on r²SCAN+rVV10's own forces, to 0.03 eV/Å unless a doubt says otherwise, by our optimiser, in which a learned potential only chooses the next point. Each energy is then a single point from a fresh start, with its total moment held at a whole number. Where a closed shell on a slab had orbitals that polarise easily, or a narrow gap, a start with opposed moments was tried too, and a triplet if that won, if the gap was narrow or, in r²SCAN+rVV10, if one atom had filled and empty levels close together. A molecule with a small gap was tried at other total moments. Other methods began from r²SCAN+rVV10's moments, and on a slab kept an open shell's total. The lowest state is given, and that search can miss a lower one. The values in HSE06-D3(BJ), rev-vdW-DF2 and RPBE are such single points on r²SCAN+rVV10's structures, and not those methods' own minima or saddles. RPBE has no dispersion term, so can put a state that dispersion binds, as it does a large adsorbed molecule, far too high. The values on a finer k-mesh are single points on the same structures. Short launches in RPBE start each run, seed its spins, and print the charges of r²SCAN+rVV10's orbitals, which they then hold still. Their energies and forces, of which VASP can warn, aren't used.", "search": "The radical was set down by rule at the 2 most open sites, and the path was sought in DFT from there, with no wider search. Another path, or another reaction altogether, may exist.", "clusters": "A value “on a cluster” is the slab's in HSE06-D3(BJ), plus the named method's less HSE06-D3(BJ)'s on C2H8NO, which is cut from each structure around the reacting atoms, with H on its 2 cut bonds. A gas is its own cluster. Those runs are PySCF's, all-electron and scalar-relativistic (X2C), with density fitting and no counterpoise correction. The functionals are in x2c-TZVPPall with added diffuse functions, and the VV10 and rVV10 terms are evaluated on densities that were converged without them. CCSD(T) is on restricted Hartree–Fock orbitals in x2c-TZVPPall, with a frozen core, and without the empty natural orbitals that MP2 and HSE06 hardly fill. MP2 adds those orbitals and the step to x2c-QZVPPall with diffuse functions, without extrapolating. Whatever the cluster leaves out, such as most of a molecule's binding by dispersion, stays the hybrid's. As a test of the cut, the change from r²SCAN+rVV10 to HSE06-D3(BJ) in the reaction energy differs by 0.01 eV between cluster and slab, or 1% of that value. In six other cases, ωB97M-V's values on a cluster lay a mean 0.07 eV (6%) from its values on the whole slab in our DFT code, mostly binding more, and 0.19 eV (25%) for one adsorption.", "zero_point_terms": "They are harmonic, from the vibrations of 10 atoms at and around the reacting bonds, with all the others held. Each is for r²SCAN+rVV10's own states, and needn't suit a method whose value is between others. DFT's are from central differences of 0.03 Å, which soften the turning of an X–H, so that a free H₂'s or HF's reads up to about 200i cm⁻¹. "}, "known_errors": ["This sort of step hasn't been checked against measurements. Where 17 of our saddles' energies from the gas were set against experiments, mostly for small molecules on silicon and metals, r²SCAN+rVV10 was off by 0.38 eV on average (70% of their mean size), and too low in 16. On the same structures the error was 0.30 eV (55%) in rev-vdW-DF2, 0.28 eV (51%) in RPBE. These checks, and any counts of repeated searches, are from calculations in our DFT code, another code. On our DFT code's structures for 81 cases, VASP's barriers and energies differed from that code's by a mean 0.016 eV in r²SCAN+rVV10 (1.4% of their mean size), by 0.009 eV or less in HSE06-D3(BJ) and RPBE (under 1%), and by 0.031 eV in rev-vdW-DF2 (3%). In the 38 quickest of 64 cases that were repeated whole, r²SCAN+rVV10's values differed by a median 0.013 eV (1%). But three of those searches ended with another path or site, and had values up to fourfold, or 1.5 eV, apart.", "In our DFT code, a finer k-mesh moved barriers and reaction energies by under 0.01 eV on average (under 1%), and by 0.17 eV at most.", "Energies are electronic ones, extrapolated to no smearing, with no zero-point, thermal or entropy terms and no spin–orbit coupling. They hold for this slab and coverage, and the slab's size wasn't varied for this case."], "reacting_bonds": {"site_and_mechanism": "from a CH₂ bonded to one C and one N", "bonds_to_form": ["O130–H123"], "bonds_to_break": ["C116–H123"]}, "outcome": "No barrier was found along this path. DFT followed it downhill to the reacted state. It starts 1.33 eV below the reactants apart, with the gas's nearest atom 1.0 Å from one of the surface's. The path's largest rise is from the path's end to the products apart.", "values": [{"quantity": "barrier from the path's start to its end", "definition": "No saddle was found, in r²SCAN+rVV10. The other methods didn't test that.", "eV": {"r²SCAN+rVV10": 0.0}}, {"quantity": "largest rise", "definition": "Each method's own largest rise from one state to a later one, between the reactants and the products, among the states that it calculated. In r²SCAN+rVV10 it's from the path's end to the products apart.", "eV": {"r²SCAN+rVV10": 0.25, "CCSD(T) on a cluster": 0.18, "HSE06-D3(BJ)": 0.22, "rev-vdW-DF2": 0.24, "RPBE": 0.06, "ωB97M-V on a cluster": 0.2, "r²SCAN+rVV10 on a finer k-mesh": 0.25}, "agreement": "The slab's 3 methods with dispersion span 0.03 eV, or 12% of r²SCAN+rVV10's value.", "zero_point_term_to_add_eV": {"r²SCAN+rVV10": -0.04}}, {"quantity": "reaction energy", "definition": "The energy of the products apart less that of the reactants apart. It's negative where the step releases energy. The surface after was relaxed from this path's end, and may not be in its lowest form.", "eV": {"r²SCAN+rVV10": -1.15, "CCSD(T) on a cluster": -1.03, "HSE06-D3(BJ)": -1.12, "rev-vdW-DF2": -1.25, "RPBE": -1.21, "ωB97M-V on a cluster": -1.07, "r²SCAN+rVV10 on a finer k-mesh": -1.15}, "agreement": "The slab's 3 methods with dispersion agree on the sign, and span 0.13 eV, or 11% of r²SCAN+rVV10's value. RPBE, without dispersion, has the same sign as r²SCAN+rVV10.", "zero_point_term_to_add_eV": {"r²SCAN+rVV10": -0.04}}, {"quantity": "reaction energy before anything leaves", "definition": "The energy of the path's end less that of the reactants apart.", "eV": {"r²SCAN+rVV10": -1.4, "CCSD(T) on a cluster": -1.21, "HSE06-D3(BJ)": -1.34, "rev-vdW-DF2": -1.49, "RPBE": -1.27, "ωB97M-V on a cluster": -1.26, "r²SCAN+rVV10 on a finer k-mesh": -1.4}, "agreement": "The slab's 3 methods with dispersion agree on the sign, and span 0.15 eV, or 11% of r²SCAN+rVV10's value. RPBE, without dispersion, has the same sign as r²SCAN+rVV10.", "zero_point_term_to_add_eV": {"r²SCAN+rVV10": 0.01}}, {"quantity": "desorption energy of what leaves", "definition": "The energy of the products apart less that of the path's end. It includes the surface's relaxation afterwards, and no barrier to it was searched for.", "eV": {"r²SCAN+rVV10": 0.25, "CCSD(T) on a cluster": 0.18, "HSE06-D3(BJ)": 0.22, "rev-vdW-DF2": 0.24, "RPBE": 0.06, "ωB97M-V on a cluster": 0.2, "r²SCAN+rVV10 on a finer k-mesh": 0.25}, "agreement": "The slab's 3 methods with dispersion agree on the sign, and span 0.03 eV, or 12% of r²SCAN+rVV10's value. RPBE, without dispersion, has the same sign as r²SCAN+rVV10.", "zero_point_term_to_add_eV": {"r²SCAN+rVV10": -0.04}}], "notes": ["A separate search over sites and conformers found no product of this equation alone that lies more than 0.05 eV below this path's.", "HSE06-D3(BJ)'s exact exchange is on VASP's coarser grid (PRECFOCK = Fast). "], "states": {"about": "All of these are r²SCAN+rVV10's, unless a key names another method. An atom's number is its place in the cell, and a bonded neighbour is any atom within about 1.3 times the sum of the covalent radii, which at a saddle can be a mere contact. Energies count from the surface before the step, with any arriving gas far away. Stiff vibrations are the harmonic ones above 1300 cm⁻¹, of the atoms around the reacting bonds alone. An atom's moment is that within its Voronoi cell. A slab's gap and edges are those of the whole thin slab at its k-points, surface states and underside included, so they aren't the material's own. Where a molecule has no bound empty level, its LUMO is a state of its box. The dipole is the whole cell's, and is positive where its positive end is on top. Bader's charges are from VASP's smooth valence density, in basins that critic2 found, and in tests lay up to 0.23 e from those of our DFT code (about 6% of Si's, and 10% of H's). ", "in_order": [{"state": "the surface before the step", "is": "a minimum", "lengths_Å": {"C116–H123": 1.1}, "bonded_neighbours_Å": {"C116": "H124 1.09, H123 1.10, N117 1.49, C115 1.52", "H123": "C116 1.10"}, "bader_charges_e": {"C116": 0.3, "H123": -0.01}, "gap_eV": {"r²SCAN+rVV10": 5.19, "HSE06-D3(BJ)": 6.03}, "band_edges_from_the_vacuum_eV": {"r²SCAN+rVV10": {"highest_filled": -6.24, "lowest_empty": -1.05}, "HSE06-D3(BJ)": {"highest_filled": -6.91, "lowest_empty": -0.88}}, "dipole_e_Å": 0.4}, {"state": "the arriving gas", "is": "a molecule of HO", "stiff_vibrations_per_cm": [3693], "bonded_neighbours_Å": {"O130": "H131 0.97"}, "bader_charges_e": {"O130": -0.61}, "moments_muB": {"molecule": 1.0, "O130": 0.95}, "homo_lumo_gap_eV": {"r²SCAN+rVV10": 2.33, "HSE06-D3(BJ)": 4.09}}, {"state": "the path's start", "is": "no minimum, but the point from which DFT's free relaxation began, as a rule placed it", "energy_eV": -1.33, "lengths_Å": {"O130–H123": 0.97, "C116–H123": 2.35}}, {"state": "the path's end", "is": "a minimum", "energy_eV": -1.4, "lengths_Å": {"O130–H123": 0.98, "C116–H123": 2.09}, "bonded_neighbours_Å": {"C116": "H124 1.09, N117 1.41, C115 1.49", "H123": "O130 0.98", "O130": "H131 0.96, H123 0.98"}, "bader_charges_e": {"C116": 0.27, "H123": 0.61, "O130": -1.25}, "moments_muB": {"cell": 1.0, "C116": 0.56, "N117": 0.11}, "gap_eV": {"r²SCAN+rVV10": 2.17, "HSE06-D3(BJ)": 2.93}, "dipole_e_Å": -0.08}, {"state": "the surface after the step", "is": "a minimum", "stiff_vibrations_per_cm": [1384, 1433, 1455, 1474, 2932, 3014, 3110, 3176], "bonded_neighbours_Å": {"C116": "H124 1.08, N117 1.42, C115 1.48"}, "bader_charges_e": {"C116": 0.27}, "moments_muB": {"cell": 1.0, "C116": 0.66}, "gap_eV": {"r²SCAN+rVV10": 2.38, "HSE06-D3(BJ)": 3.1}, "band_edges_from_the_vacuum_eV": {"r²SCAN+rVV10": {"highest_filled": -3.82, "lowest_empty": -1.44}, "HSE06-D3(BJ)": {"highest_filled": -4.31, "lowest_empty": -1.22}}, "dipole_e_Å": 0.28}, {"state": "the leaving gas", "is": "a molecule of H₂O", "lengths_Å": {"O130–H123": 0.96}, "stiff_vibrations_per_cm": [1636, 3782, 3886], "bonded_neighbours_Å": {"H123": "O130 0.96", "O130": "H131 0.96, H123 0.96"}, "bader_charges_e": {"H123": 0.61, "O130": -1.24}, "homo_lumo_gap_eV": {"r²SCAN+rVV10": 7.19, "HSE06-D3(BJ)": 7.96}}]}, "structures": {"about": "Positions in Å of the reacting groups and the atoms that hold them, with the vacuum along +z. The slab is periodic in its plane, so two bonded atoms may be printed a cell apart. The minima and saddles are r²SCAN+rVV10's.", "the path's start": "C115 1.83 8.62 16.10; C116 3.02 9.49 15.95; N117 2.91 10.90 15.97; H123 4.05 8.88 17.97; H124 3.87 9.12 15.40; O130 4.18 8.49 18.85; H131 4.81 9.06 19.30", "the path's end": "C115 1.54 8.68 15.83; C116 2.81 9.45 15.70; N117 2.84 10.85 15.92; H123 3.79 8.57 17.32; H124 3.58 9.09 15.03; O130 4.08 8.23 18.19; H131 4.67 7.50 17.98"}, "run_times": ["search for the lowest product with the learned potential PET-MAD and D3(BJ), 2 runs (131 to 145 atoms): 826 to 1,107 s each on 16 vCPUs (AMD EPYC).", "first guesses at the step's saddles with the learned potential PET-MAD and D3(BJ) (145 atoms): 713 s on 16 vCPUs (AMD EPYC).", "relaxations with a learned potential, and not DFT (129 atoms): 60 s on one shared H100.", "checks of the proposed structures with the learned potential PET-MAD and D3(BJ) (145 atoms): 115 s on 8 vCPUs (AMD EPYC).", "single points of a molecule or a capped cluster in HSE06-D3(BJ), ωB97M-V, r²SCAN+rVV10, in a triple-zeta basis, in PySCF, 5 runs (2 to 12 atoms): 13 to 121 s each on 8 vCPUs (AMD EPYC, Intel Xeon).", "CCSD(T) of a molecule or a capped cluster in a triple-zeta basis, with MP2 in a quadruple-zeta one, in PySCF, 5 runs (2 to 12 atoms): 8 to 167 s each on 8 vCPUs (AMD EPYC, Intel Xeon)."]}